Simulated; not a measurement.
{"formula": "Fe2Pd8Sn", "space_group": "C2/m", "property": "Bader charges", "method": {"name": "r²SCAN, with Bader's analysis of the density", "program": "our DFT code", "known_error": "In our tests on over 100 crystals, our DFT code's and VASP's mean charges of an element differed by 0.01 e in the median, and by about 0.3 e at most, in perchlorates, where our DFT code's match a calculation with all the electrons."}, "notes": ["Sites are numbered by element in the order of the structure's list, and are given only where an element's atoms differ by 0.05 e or more.", "A Bader charge is not an oxidation state: in a salt it's usually smaller, and in an alloy it also counts how the atoms share the space.", "Our own script averages the atoms' charges, and gives any maximum of the density on a bond between two like atoms of a non-metal or metalloid to those atoms.", "Electrons between the atoms, as in an electride, count as an atom's unless the density has a maximum there.", "The values leave out spin–orbit coupling.", "The remaining notes are on the crystal's structure and ground state.", "r²SCAN puts the magnetic metals Cr, Fe and Co too low in energy beside many of their compounds, so one that has been made can seem unstable, most of all where that element is among its competing phases.", "r²SCAN can give a metal moments that are too large, or that the real one lacks, and can choose the wrong order."], "values": {"mean_charges_e": {"Fe": 0.81, "Pd": -0.31, "Sn": 0.83}, "charges_of_unlike_sites_e": {"Pd1": -0.31, "Pd2": -0.3, "Pd3": -0.35, "Pd4": -0.26}, "mean_basin_volumes_Å3": {"Fe": 10.7, "Pd": 16.0, "Sn": 15.6}}, "structure": {"cell": {"a": 13.865, "b": 4.007, "c": 6.189, "beta": 106.39}, "sites": [["Fe", "4i", 0.2781, 0, 0.3486], ["Pd", "4i", 0.101, 0, 0.4672], ["Pd", "4i", 0.1813, 0, 0.9229], ["Pd", "4i", 0.3483, 0, 0.7847], ["Pd", "4i", 0.4557, 0, 0.2683], ["Sn", "2a", 0, 0, 0]], "relaxed_in": "r²SCAN", "starting_structure": "a calculated one from the Alexandria database"}, "ground_state": {"method": "r²SCAN", "program": "our DFT code", "energy_above_hull_meV_per_atom": 24, "magnetic_order": "ferromagnetic"}, "run_times": {"this_property": ["Our DFT code, r²SCAN single point with Bader charges (11 atoms, 576 k-points, spin-polarised): 71 s on 16 vCPUs (AMD EPYC)."]}}